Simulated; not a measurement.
{"formula": "K2CdPt2O6", "space_group": "C2/m", "property": "spin–orbit splittings at the band edges", "method": {"name": "r²SCAN with spin–orbit coupling", "program": "dft", "known_error": "In our tests on 11 semiconductors with no atom heavier than tellurium, r²SCAN's split-off energies were typically 5% under the measured ones (in Carrier and Wei, arXiv:cond-mat/0403409), while its gaps are usually too narrow, and its spin splittings have had only one test against measurement (Sakano et al., arXiv:1205.3005)."}, "notes": ["The bands, and so the gap, were made self-consistent with spin–orbit coupling, with no atom moved.", "The crystal has an inversion, which with time reversal keeps every level twofold, so no band's spins are split.", "Coordinates of k are in the reciprocal axes of the conventional cell.", "The remaining notes are on the crystal's structure and ground state.", "The gap of an oxide of Zn, Cd, In or tetravalent Sn in r²SCAN is often half the real one."], "values": {"r²SCAN_gap_without_the_coupling_eV": 1.92, "r²SCAN_gap_with_the_coupling_eV": 1.88, "valence_top_at": "zone-boundary point k = (0, 1, 0)", "conduction_bottom_at": "near k = (0.67, 0, −0.38)", "valence_spin_splitting_meV": 0, "valence_spin_splitting_coefficient_α_eV_Å": 0, "conduction_spin_splitting_meV": 0, "conduction_spin_splitting_coefficient_α_eV_Å": 0}, "structure": {"cell": {"a": 5.5, "b": 9.697, "c": 6.289, "beta": 106.25}, "sites": [["K", "4g", 0, 0.1616, 0], ["Cd", "2c", 0, 0, 0.5], ["Pt", "4h", 0, 0.3343, 0.5], ["O", "4i", 0.3072, 0, 0.3254], ["O", "8j", 0.2327, 0.1817, 0.6718]], "relaxed_in": "r²SCAN", "starting_structure": "a guess, made by putting other elements into another crystal's structure, and relaxing or resizing it with learned potentials"}, "ground_state": {"method": "r²SCAN", "program": "dft", "energy_above_hull_meV_per_atom": 0, "magnetic_order": "none"}, "notes_on_the_results": {"notes": ["Without the coupling, neither edge is a threefold level that lies clear of the other bands, so no split-off energy is given."]}, "run_times": {"this_property": ["r²SCAN+SOC single point with band energies (11 atoms, 4×4×4 k-mesh, with a search for the band edges over many further k-points): 10 s on 16 vCPUs (AMD EPYC)."]}}